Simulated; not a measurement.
{"formula": "AgMnCl4", "space_group": "C2/c", "property": "Bader charges", "method": {"name": "r²SCAN+U+rVV10 (U = 1.7 eV on Mn), with Bader's analysis of the density", "program": "our DFT code", "known_error": "In our tests on over 100 crystals, our DFT code's and VASP's mean charges of an element differed by 0.01 e in the median, and by about 0.3 e at most, in perchlorates, where our DFT code's match a calculation with all the electrons."}, "notes": ["A Bader charge is not an oxidation state: in a salt it's usually smaller, and in an alloy it also counts how the atoms share the space.", "Our own script averages the atoms' charges, and gives any maximum of the density on a bond between two like atoms of a non-metal or metalloid to those atoms.", "The remaining notes are on the crystal's structure and ground state.", "In our tests on five chlorides and bromides, the gap in r²SCAN with a U was up to 1.5 eV too narrow.", "r²SCAN+U+rVV10 can choose the wrong magnetic order, or give one to a crystal that really has none."], "values": {"mean_charges_e": {"Ag": 0.65, "Mn": 1.58, "Cl": -0.56}, "mean_basin_volumes_Å3": {"Ag": 19.3, "Mn": 9.9, "Cl": 26.9}}, "structure": {"cell": {"a": 15.258, "b": 3.704, "c": 11.588, "beta": 123.05}, "sites": [["Ag", "4e", 0, 0.2098, 0.25], ["Mn", "4c", 0.25, 0.25, 0], ["Cl", "8f", 0.0841, 0.2524, 0.9596], ["Cl", "8f", 0.1987, 0.3249, 0.3278]], "relaxed_in": "r²SCAN+U+rVV10 (U = 1.7 eV on Mn)", "starting_structure": "a calculated one from the Alexandria database"}, "ground_state": {"method": "r²SCAN+U+rVV10", "program": "our DFT code", "energy_above_hull_meV_per_atom": 38, "magnetic_order": "antiferromagnetic"}, "run_times": {"this_property": ["Our DFT code, r²SCAN+U+rVV10 single point with Bader charges (24 atoms, 216 k-points, spin-polarised): 5.6 min on 16 vCPUs (Intel Xeon)."]}}